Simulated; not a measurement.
{"property": "core-level binding energies and their shifts (XPS)", "surface": "bare Mo(110)", "species": "triazole (1,2,4-triazole), adsorbed whole. 3 of its N are each bonded to 1 Mo of the surface; 1 of its C is bonded to 2 Mo of the surface.", "structure_from": "r²SCAN+rVV10 in our DFT code relaxed it, after a search with a learned potential. It's the lowest structure found in which the adsorbate stays whole, and its reactions, which may lead lower, weren't searched for. In that functional it lies at -2.39 eV from the clean slab and the free adsorbate.", "series": ["Core levels after adsorption of aromatic rings on bare Mo(110), changing the ring", "Core levels after adsorption of triazole on the close-packed faces of bare metals, changing the metal", "Core levels after adsorption of triazole on the metals, nitrides and oxides that meet in selective deposition, changing the surface"], "slab": "The slab was cut from the bulk crystal, with 4 atomic layers. The lowest 2 are held at the bulk's places. Here its cell has 64 Mo, 2 C, 3 N and 3 H in all, on 1.12 nm², which makes 0.89 of the added species per nm².", "definition": "A binding energy is the energy that takes one electron out of that atom's core shell, with the other electrons relaxed and the nuclei held, as in the main line of an X-ray photoelectron spectrum (XPS). It counts from the Fermi level. For a shift from a gas, the clean face's work function is added. A shift is this line less the other, so that a positive one is a higher binding energy. Its initial-state part is the change in the depth of the shell's Kohn–Sham level without a hole, and its final-state part is the rest, which is negative where the hole is better screened. Satellites, multiplets and vibrations are left out.", "method": "Plane-wave PAW DFT in VASP 6.6.1, in r²SCAN, RPBE and PBEsol, all on that one structure, with a cutoff of 450 eV, real-space projectors, Gaussian smearing of 0.15 eV, a Γ-centred 3×3 mesh, and the Coulomb kernel cut off across the vacuum. The PAW files are Mo_sv, C, N_GW and H. Each energy is the difference of two self-consistent total energies, with and without the hole (ΔSCF). The hole is spherical and has no spin, and the rest of the core is frozen. The runs have no spin. The electron goes to the Fermi level. Our own classical correction, for a charge and its mirror image with the calculated dipole, takes out the repulsion of the hole's periodic images. Charges are Bader's, from critic2, and count the hole's own. They're only a rough guide to a shift, since a hole makes its atom's basin swell, and the border between two atoms of one element moves easily. So a species' gain of Bader electrons overstates what the hole draws from the slab, most of all where its atom is bonded to the surface. A bond here is a distance within about 0.4 Å of the sum of two covalent radii.", "scale": "The calculation gives only differences, so each functional is made to match one measured line of each element, which no shift depends on: N 1s at 405.52 eV in NH3 gas (as given by Jana and Herbert, 2023); C 1s at 290.84 eV in CH4 gas (as given by Wang and Chong, 2025); Mo 3d5/2 at 227.9 eV from the Fermi level in molybdenum (as given by the X-Ray Data Booklet).", "known_errors": "Our lab check was on faces of metals, clean and with atoms or small molecules. r²SCAN missed 19 measured shifts of the substrate's own top atoms by 0.07 eV on average, or 20% of their mean size (RPBE by 0.06 eV and PBEsol by 0.06 eV), and by 0.1 at most, and had the right sign in 15 of the 15 of 0.2 eV or more. It missed 34 binding energies by 0.20 eV on average, or 0.05% (RPBE by 0.26 eV and PBEsol by 0.27 eV), and by 0.7 at most. In a change of those from one species or surface to another it missed by 0.29 eV, or 23% of the changes' mean size. That met our own marks. It had no case like this one, with such a species on this sort of substrate, so these values' errors may be larger. On the molecules by which we chose the PAW files, r²SCAN's shifts differed on average from those of all-electron PySCF, whose whole core relaxes, by 0.04 eV for N (1%; 8 molecules; 0.02 eV in the final-state part alone), 0.05 eV for C (1%; 10 molecules; 0.03 eV in the final-state part alone) and 0.17 eV for Mo (3%; 4 molecules; 0.04 eV in the final-state part alone). In tests on Al, Cu or Ru, a line moved by 0.02 eV on average and 0.07 at most with the holes twice as far apart, at the same coverage (6 holes, in PBEsol); by 0.01 eV on average and 0.02 at most with a finer k-mesh (6 holes, in PBEsol); by 0.04 eV on average and 0.14 at most with a cutoff of 600 eV and exact projectors (6 holes, in r²SCAN). At the top of a tall species the holes' distance moved one by 0.11 eV. No thicker slab of a metal was tested. No shift of a surface species from a free molecule was checked against measurements, and such a one also has the error of the face's vacuum level. The lines are for this coverage, and include the field of the species in the other cells. In three PBEsol tests outside metals, a quarter of the coverage moved a line by 0.14 to 0.37 eV, or 14 to 27% of the species' change to the vacuum level. A line also depends on its structure: bonds 0.02 Å shorter moved one molecule's Hf 4f by 0.22 eV.", "substrate": {"about": "Its own lines are of a hole in a supercell of 64 atoms of the bulk crystal, at the slab's calculated lattice. The scales' crystals have lattices of their own, so even a pure metal's line can differ a little from the one that sets its scale.", "binding_energy_eV": {"Mo 3d5/2": {"r²SCAN": 227.9, "RPBE": 227.9, "PBEsol": 227.9}}, "clean_face's_work_function_eV": {"r²SCAN": 4.63, "RPBE": 4.45, "PBEsol": 4.74}, "work_function_with_the_species_in_r²SCAN_eV": 4.05}, "lines": [{"line": "N 1s", "atom": "N1", "which_is": "N in triazole, bonded to H, N and C, and to Mo of the surface", "atoms_like_it_with_itself": 1, "bond_lengths_ang": {"H": [1.02], "N": [1.46], "C": [1.49], "surface Mo": [2.18]}, "height_over_the_clean_face's_outermost_heavy_atom_ang": 2.1, "binding_energy_eV": {"r²SCAN": 400.46, "RPBE": 400.46, "PBEsol": 400.58}, "shifts": [{"from": "free triazole's N bonded to H, C and N", "eV": {"r²SCAN": -2.55, "RPBE": -2.61, "PBEsol": -2.38}, "initial-state_part_in_r²SCAN_eV": 0.66, "final-state_part_in_r²SCAN_eV": -3.21}], "in_r²SCAN": {"bader_charge_without_and_with_the_hole_e": [-0.85, -0.95], "species'_gain_of_bader_electrons_with_the_hole": 0.7, "correction_for_the_hole's_images_already_included_eV": -0.01}}, {"line": "C 1s", "atom": "C2", "which_is": "C in triazole, bonded to H and 2 N, and to 2 Mo of the surface", "atoms_like_it_with_itself": 1, "bond_lengths_ang": {"H": [1.1], "N": [1.42, 1.49], "surface Mo": [2.42, 2.42]}, "height_over_the_clean_face's_outermost_heavy_atom_ang": 1.9, "binding_energy_eV": {"r²SCAN": 285.81, "RPBE": 285.83, "PBEsol": 285.96}, "shifts": [{"from": "free triazole's C bonded to H and 2 N (the one at 292.76 eV in r²SCAN, 1.32 and 1.34 Å from its heavy neighbours)", "eV": {"r²SCAN": -2.32, "RPBE": -2.32, "PBEsol": -2.07}, "initial-state_part_in_r²SCAN_eV": 1.17, "final-state_part_in_r²SCAN_eV": -3.49}], "in_r²SCAN": {"bader_charge_without_and_with_the_hole_e": [0.33, -0.54], "species'_gain_of_bader_electrons_with_the_hole": 0.76, "correction_for_the_hole's_images_already_included_eV": 0.0}}, {"line": "N 1s", "atom": "N3", "which_is": "N in triazole, bonded to C and N, and to Mo of the surface", "atoms_like_it_with_itself": 1, "bond_lengths_ang": {"C": [1.38], "N": [1.46], "surface Mo": [2.16]}, "height_over_the_clean_face's_outermost_heavy_atom_ang": 2.2, "binding_energy_eV": {"r²SCAN": 398.71, "RPBE": 398.72, "PBEsol": 398.87}, "shifts": [{"from": "free triazole's N bonded to C and N", "eV": {"r²SCAN": -2.45, "RPBE": -2.54, "PBEsol": -2.3}, "initial-state_part_in_r²SCAN_eV": 1.1, "final-state_part_in_r²SCAN_eV": -3.55}], "in_r²SCAN": {"bader_charge_without_and_with_the_hole_e": [-0.82, -0.85], "species'_gain_of_bader_electrons_with_the_hole": 0.79, "correction_for_the_hole's_images_already_included_eV": 0.0}}, {"line": "N 1s", "atom": "N4", "which_is": "N in triazole, bonded to 2 C, and to Mo of the surface", "atoms_like_it_with_itself": 1, "bond_lengths_ang": {"C": [1.36, 1.42], "surface Mo": [2.12]}, "height_over_the_clean_face's_outermost_heavy_atom_ang": 2.2, "binding_energy_eV": {"r²SCAN": 398.2, "RPBE": 398.2, "PBEsol": 398.35}, "shifts": [{"from": "free triazole's N bonded to 2 C", "eV": {"r²SCAN": -2.18, "RPBE": -2.26, "PBEsol": -2.02}, "initial-state_part_in_r²SCAN_eV": 1.46, "final-state_part_in_r²SCAN_eV": -3.64}], "in_r²SCAN": {"bader_charge_without_and_with_the_hole_e": [-1.21, -1.19], "species'_gain_of_bader_electrons_with_the_hole": 0.82, "correction_for_the_hole's_images_already_included_eV": 0.0}}, {"line": "C 1s", "atom": "C5", "which_is": "C in triazole, bonded to H and 2 N", "atoms_like_it_with_itself": 1, "bond_lengths_ang": {"H": [1.08], "N": [1.36, 1.38]}, "height_over_the_clean_face's_outermost_heavy_atom_ang": 2.2, "binding_energy_eV": {"r²SCAN": 285.77, "RPBE": 285.72, "PBEsol": 285.84}, "shifts": [{"from": "free triazole's C bonded to H and 2 N (the one at 292.12 eV in r²SCAN, 1.32 and 1.36 Å from its heavy neighbours)", "eV": {"r²SCAN": -1.71, "RPBE": -1.8, "PBEsol": -1.57}, "initial-state_part_in_r²SCAN_eV": 1.85, "final-state_part_in_r²SCAN_eV": -3.56}], "in_r²SCAN": {"bader_charge_without_and_with_the_hole_e": [0.78, -0.43], "species'_gain_of_bader_electrons_with_the_hole": 0.86, "correction_for_the_hole's_images_already_included_eV": 0.0}}, {"line": "Mo 3d5/2", "atom": "Mo6", "which_is": "surface Mo bonded to 10 Mo, and to N and C of the species", "atoms_like_it_with_itself": 1, "bond_lengths_ang": {"Mo": "2.70 to 3.25", "species N": [2.12], "species C": [2.42]}, "height_over_the_clean_face's_outermost_heavy_atom_ang": 0.1, "binding_energy_eV": {"r²SCAN": 227.95, "RPBE": 227.93, "PBEsol": 227.93}, "shifts": [{"from": "the substrate's own line", "eV": {"r²SCAN": 0.06, "RPBE": 0.03, "PBEsol": 0.03}, "initial-state_part_in_r²SCAN_eV": 0.18, "final-state_part_in_r²SCAN_eV": -0.12}], "in_r²SCAN": {"bader_charge_without_and_with_the_hole_e": [0.35, -0.1], "correction_for_the_hole's_images_already_included_eV": 0.0}}, {"line": "Mo 3d5/2", "atom": "Mo7", "which_is": "surface Mo bonded to 10 Mo, and to C of the species", "atoms_like_it_with_itself": 1, "bond_lengths_ang": {"Mo": "2.66 to 3.16", "species C": [2.42]}, "height_over_the_clean_face's_outermost_heavy_atom_ang": 0.0, "binding_energy_eV": {"r²SCAN": 227.7, "RPBE": 227.68, "PBEsol": 227.69}, "shifts": [{"from": "the substrate's own line", "eV": {"r²SCAN": -0.2, "RPBE": -0.21, "PBEsol": -0.21}, "initial-state_part_in_r²SCAN_eV": -0.09, "final-state_part_in_r²SCAN_eV": -0.11}], "in_r²SCAN": {"bader_charge_without_and_with_the_hole_e": [0.12, -0.33], "correction_for_the_hole's_images_already_included_eV": 0.0}}, {"line": "Mo 3d5/2", "atom": "Mo8", "which_is": "surface Mo bonded to 10 Mo, and to N of the species", "atoms_like_it_with_itself": 2, "bond_lengths_ang": {"Mo": "2.68 to 3.20", "species N": [2.16]}, "height_over_the_clean_face's_outermost_heavy_atom_ang": 0.1, "binding_energy_eV": {"r²SCAN": 227.82, "RPBE": 227.8, "PBEsol": 227.81}, "shifts": [{"from": "the substrate's own line", "eV": {"r²SCAN": -0.07, "RPBE": -0.09, "PBEsol": -0.09}, "initial-state_part_in_r²SCAN_eV": 0.07, "final-state_part_in_r²SCAN_eV": -0.14}], "in_r²SCAN": {"bader_charge_without_and_with_the_hole_e": [0.29, -0.15], "correction_for_the_hole's_images_already_included_eV": 0.0}}], "agreement_of_the_functionals": {"shifts_whose_sign_they_agree_on": 6, "shifts_whose_sign_they_disagree_on": 0, "other_shifts_within_0.1_eV_of_zero_in_one_or_more": 2, "their_mean_span": "0.16 eV, or 11% of the shifts' mean size"}, "clean_face's_top_atoms'_binding_energies_in_r²SCAN_eV": ["Mo bonded to 10 Mo, 0.0 Å deep: 227.71", "Mo bonded to 14 Mo, 2.1 Å deep: 228.03"], "structure": {"about": "In Å, with z along the outward normal. The atoms with lines are numbered, and the rest of the species and the slab's nearest atoms follow.", "cell_ang": [[10.891, 0.0, 0.0], [-3.63, 10.268, 0.0], [0.0, 0.0, 20.0]], "atoms": ["N1 0.00 0.00 0.00", "C2 1.45 0.26 -0.22", "N3 -0.63 1.31 0.07", "N4 1.67 1.62 0.10", "C5 0.43 2.19 0.12", "Mo6 1.77 1.88 -1.99", "Mo7 2.63 -0.74 -2.08", "Mo8 -1.07 1.88 -1.97", "H 0.29 3.19 0.52", "H 2.10 -0.44 0.32", "H -0.21 -0.53 0.84", "Mo -0.12 -0.77 -2.04", "Mo 1.70 -2.00 -4.23", "Mo 3.51 0.56 -4.23", "Mo 5.32 -0.72 -2.10", "Mo -1.93 4.41 -2.11", "Mo 3.50 -3.28 -2.09", "Mo -3.76 1.83 -2.10", "Mo 4.46 1.85 -2.11", "Mo 2.62 3.14 -4.25", "Mo -1.91 0.55 -4.21", "Mo 0.80 4.44 -2.11", "Mo -0.09 3.12 -4.22", "Mo 0.78 0.57 -4.22", "Mo 4.43 -2.01 -4.24", "Mo 3.53 4.42 -2.11", "Mo -2.82 3.11 -4.23", "Mo 0.79 -3.28 -2.10", "Mo -2.86 -0.74 -2.12"]}, "run_times": ["the ground state of a slab in VASP, in PBEsol and then RPBE and then r²SCAN (72 atoms): 3,319 s on 16 vCPUs (AMD EPYC).", "a core hole of a slab in VASP, in PBEsol and then RPBE and then r²SCAN, 8 runs (72 atoms): 1,977 to 4,235 s each on 16 vCPUs (AMD EPYC, Intel Xeon)."]}